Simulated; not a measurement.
{"formula": "Na2ScBr5", "space_group": "Cmcm", "property": "spin–orbit splittings at the band edges", "method": {"name": "r²SCAN with spin–orbit coupling", "program": "dft", "known_error": "In our tests on 11 semiconductors with no atom heavier than tellurium, r²SCAN's split-off energies were typically 5% under the measured ones (in Carrier and Wei, arXiv:cond-mat/0403409), while its gaps are usually too narrow, and its spin splittings have had only one test against measurement (Sakano et al., arXiv:1205.3005)."}, "notes": ["The bands, and so the gap, were made self-consistent with spin–orbit coupling, with no atom moved.", "The crystal has an inversion, which with time reversal keeps every level twofold, so no band's spins are split.", "Coordinates of k are in the reciprocal axes of the conventional cell.", "The remaining notes are on the crystal's structure and ground state.", "The gap of a halide in r²SCAN+rVV10 is typically 25 to 35% too narrow, by our tests."], "values": {"r²SCAN_gap_without_the_coupling_eV": 3.18, "r²SCAN_gap_with_the_coupling_eV": 3.13, "valence_top_at": "Γ", "conduction_bottom_at": "zone-boundary point k = (0, 1, 0)", "valence_spin_splitting_meV": 0, "valence_spin_splitting_coefficient_α_eV_Å": 0, "conduction_spin_splitting_meV": 0, "conduction_spin_splitting_coefficient_α_eV_Å": 0}, "structure": {"cell": {"a": 5.523, "b": 13.637, "c": 13.507}, "sites": [["Na", "8f", 0, 0.1571, 0.0638], ["Sc", "4c", 0, 0.8127, 0.25], ["Br", "4c", 0, 0.291, 0.25], ["Br", "8f", 0, 0.0517, 0.6197], ["Br", "8f", 0, 0.3193, 0.603]], "relaxed_in": "r²SCAN+rVV10", "starting_structure": "a calculated one from the Alexandria database"}, "ground_state": {"method": "r²SCAN+rVV10", "program": "dft", "energy_above_hull_meV_per_atom": 79, "magnetic_order": "none"}, "notes_on_the_results": {"notes": ["Without the coupling, neither edge is a threefold level that lies clear of the other bands, so no split-off energy is given."]}, "run_times": {"this_property": ["r²SCAN single point, 2 runs (16 atoms): 14 s (16 k-points) and 29 s (80 k-points) on 4 vCPUs (Intel Xeon).", "r²SCAN single point with band energies (16 atoms, 16 k-points, bands at 44 k-points): 10 s on 16 vCPUs (Intel Xeon).", "r²SCAN single point with band energies, 3 runs (16 atoms, 16 k-points): from 28 s (bands at 20 k-points) to 32 s (bands at 23 k-points) on 4 vCPUs (Intel Xeon), summing to 91 s.", "r²SCAN+SOC single point with band energies (16 atoms, 16 k-points, with a search for the band edges over many further k-points): 13 s on 16 vCPUs (Intel Xeon).", "Together these used 15 vCPU-minutes."]}}